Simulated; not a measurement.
{"formula": "C7H2Ag2O6", "space_group": "C2/c", "property": "Seebeck coefficient against doping and temperature", "of": {"carriers": "holes"}, "method": {"name": "Boltzmann equation at a constant relaxation time, on HSE06's bands with spin–orbit coupling, as our own script fitted them to its levels and r²SCAN's", "program": "The DFT code and BoltzTraP2 26.3.1", "known_error": "In our only tests with gaps over 1 eV in r²SCAN, on three oxides and TiCoSb, whose gaps reach 2.2 eV, it fell short of all 14 measured coefficients, typically by a third. Our checks add no k-points between the lines that a note describes, so a value can occasionally be off by several times what they show, above all where many bands cross near an edge, as in a supercell."}, "notes": ["Each mass is that of one parabolic band with as many holes and the same conductivity or Seebeck coefficient.", "The values without an axis are for grains of all orientations side by side. In so low a symmetry the axes are the conductivity's principal ones, which are found anew at each doping and temperature.", "While one sign of carrier conducts, the coefficient depends on how the relaxation time changes with energy, and not on its length. The second set of values has scattering in proportion to the density of states, which in doped crystals missed measurements by more, nearly always falling short, and sometimes had the wrong sign.", "The highest power factor is sought among the dopings of 10¹⁷ to 10²¹ per cm³ that give the coefficient the carriers' own sign, and leave the Fermi level within 0.5 eV of the gap.", "Doping only moves the Fermi level in the static crystal's bands, which is crude at 10²¹ per cm³. Phonon drag and polarons are left out, and whether the crystal can be so doped or so heated isn't calculated.", "The remaining notes are on the crystal's structure and ground state.", "r²SCAN+rVV10 puts Cu's and Ag's filled d levels too high, so such a compound's gap is typically 0.8 to 1.5 eV too narrow, and can close."], "values": {"net_doping_per_cm3": [1e+18, 1e+19, 1e+20, 1e+21], "seebeck_coefficient_microvolt_per_K": {"300 K": [594, 397, 206, 62], "600 K": [685, 487, 291, 116], "900 K": [735, 537, 340, 152]}, "seebeck_coefficient_with_scattering_by_density_of_states_microvolt_per_K": {"300 K": [540, 343, 152, -1], "600 K": [624, 426, 230, 57], "900 K": [680, 482, 285, 102]}, "seebeck_coefficient_by_axis_microvolt_per_K": {"best conducting": {"300 K": [589, 391, 201, 85], "600 K": [701, 503, 309, 144], "900 K": [759, 561, 364, 177]}, "second": {"300 K": [601, 404, 212, 53], "600 K": [676, 478, 281, 90], "900 K": [712, 514, 316, 117]}, "third": {"300 K": [596, 398, 205, 14], "600 K": [662, 463, 264, 69], "900 K": [703, 505, 307, 118]}}, "conductivity_over_relaxation_time_1e18_per_ohm_m_s": {"300 K": [0.011, 0.11, 1.1, 6.9], "600 K": [0.0077, 0.077, 0.74, 5.5], "900 K": [0.0056, 0.056, 0.55, 4.4]}, "conductivity_over_relaxation_time_by_axis_1e18_per_ohm_m_s": {"best conducting": {"300 K": [0.016, 0.16, 1.5, 10], "600 K": [0.011, 0.11, 1.1, 9.0], "900 K": [0.0089, 0.089, 0.88, 7.8]}, "second": {"300 K": [0.011, 0.1, 1.0, 7.0], "600 K": [0.0073, 0.072, 0.7, 4.9], "900 K": [0.0049, 0.049, 0.47, 3.6]}, "third": {"300 K": [0.0074, 0.074, 0.71, 3.5], "600 K": [0.0047, 0.047, 0.45, 2.6], "900 K": [0.003, 0.03, 0.29, 2.0]}}, "fermi_level_below_the_valence_band_top_eV": {"300 K": [-0.12, -0.06, 0.01, 0.12], "600 K": [-0.3, -0.18, -0.06, 0.09], "900 K": [-0.51, -0.33, -0.15, 0.06]}, "conductivity_mass_in_electron_masses": {"300 K": [2.5, 2.5, 2.6, 4.1], "600 K": [3.6, 3.7, 3.8, 5.1], "900 K": [5.0, 5.0, 5.2, 6.3]}, "seebeck_mass_in_electron_masses": {"300 K": [2.2, 2.2, 2.2, 2.1], "600 K": [2.2, 2.2, 2.2, 2.2], "900 K": [2.2, 2.2, 2.2, 2.1]}, "highest_power_factor_over_relaxation_time_1e10_W_per_m_K2_s": {"300 K": 4.8, "600 K": 8.7, "900 K": 11}, "doping_at_that_power_factor_per_cm3": {"300 K": 2e+20, "600 K": 4e+20, "900 K": 7e+20}, "seebeck_coefficient_at_that_power_factor_microvolt_per_K": {"300 K": 159, "600 K": 175, "900 K": 185}, "gap_of_these_bands_eV": 3.05}, "structure": {"cell": {"a": 3.918, "b": 16.32, "c": 11.227, "beta": 97.4}, "sites": [["Ag", "8f", 0.1927, 0.2039, 0.3825], ["H", "8f", 0.2626, 0.4719, 0.5897], ["C", "4e", 0, 0.5452, 0.25], ["C", "8f", 0.1426, 0.4154, 0.1653], ["C", "8f", 0.1425, 0.4982, 0.1598], ["C", "8f", 0.18, 0.1424, 0.9112], ["O", "4e", 0, 0.3744, 0.25], ["O", "4e", 0, 0.6225, 0.25], ["O", "8f", 0.0453, 0.1116, 0.9959], ["O", "8f", 0.1707, 0.2163, 0.8783]], "relaxed_in": "r²SCAN+rVV10", "starting_structure": "a measured one from the Crystallography Open Database"}, "ground_state": {"method": "r²SCAN+rVV10", "program": "dft", "energy_above_hull_meV_per_atom": 276, "magnetic_order": "none"}, "notes_on_the_results": {"notes": ["The bands are r²SCAN's, corrected by a fit to HSE06's own levels at 36 k-points. Near the edges the fit misses a point that is left out of it by about 4 meV, on average.", "The bands have a gap of 3.05 eV, against a gap of 1.89 eV in r²SCAN with spin–orbit coupling.", "Within 0.3 eV of their top, the valence bands have maxima at Γ (one valley) and at the zone-boundary point k = (0, 0, 0.5) (one valley, 0.13 eV lower). Here k is in the reciprocal axes of the conventional cell. Valleys with a barrier of under 15 meV between them count as one. Where two bands cross, the interpolation can make the crossing look like a valley.", "The sums count the calculated bands' states within 1.2 eV of the band edges, with BoltzTraP2's limit on the Fermi function's argument (fd._FD_XMAX) set to 60. For the second set, our script finds the mean squared velocity at each energy in bins of 0.005 meV, on up to eight randomly shifted k-meshes.", "BoltzTraP2 interpolated the bands from 347 k-points that symmetry leaves distinct, and misses further points near the edges by about 2 meV. The crystal's lattice planes lie up to 11.1 Å apart, so each k-point near a band edge was put on a line of 12 across the zone, at right angles to those planes. As a check, the sums were repeated with lines of half as many, and with a Fourier series that is smoother from one line to the next, each time with other random shifts. That changes the given tables of Seebeck coefficients and conductivities by 2% or less, with a coefficient's size taken as at least 86 μV/K and at most 500.", "The remaining notes are on the crystal's structure and ground state.", "Its volume ends 6% smaller and its cell's c ends 6% shorter than in the measured structure from which it began."]}, "run_times": {"this_property": ["r²SCAN single point (34 atoms, 24 k-points): 12 s on 4 vCPUs (AMD EPYC).", "r²SCAN single point (34 atoms, 120 k-points): 15 s on 16 vCPUs (AMD EPYC).", "r²SCAN single point with band energies, 3 runs (34 atoms, 24 k-points): from 9 s (bands at 30 k-points) to 18 s (bands at 84 k-points) on 16 vCPUs (AMD EPYC), summing to 39 s.", "r²SCAN+SOC single point with band energies, 4 runs (34 atoms, 24 k-points): from 19 s (bands at 6 k-points) to 61 s (bands at 71 k-points) on 16 vCPUs, summing to 2.4 min.", "Gaussian-process model of a hybrid's correction to the bands, 3 runs: 1 s each on 4 vCPUs (Intel Xeon), summing to 3 s.", "HSE06+SOC single point with band energies, 3 runs (34 atoms, 10 k-points, light settings): from 90 s (bands at 9 k-points) to 3.1 min (bands at 12 k-points) on 32 vCPUs (Intel Xeon), summing to 7.6 min.", "r²SCAN+SOC single point with band energies, 4 runs (34 atoms, 24 k-points): from 53 s to 3.2 min (both of those: bands at 65 k-points) on 16 vCPUs (Intel Xeon), summing to 8.9 min.", "BoltzTraP2, band interpolation and Boltzmann transport, 3 runs (34 atoms, 14 bands): from 14 s (176 irreducible k-points) to 19 s (347 irreducible k-points) on 4 vCPUs (AMD EPYC), summing to 51 s.", "BoltzTraP2, band interpolation and search for valleys (34 atoms, 14 bands, 91 irreducible k-points): 3 s on 4 vCPUs (AMD EPYC).", "Together these used 7.4 vCPU-hours."]}}